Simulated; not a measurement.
{"formula": "Bi", "space_group": "R-3m", "property": "the elastic constants, and the bulk, shear and Young's moduli", "method": {"name": "small strains, starting from the crystal as relaxed in vdW-DF-cx", "program": "VASP 6.6.1", "run_in": "vdW-DF-cx", "as_run": ["VASP strained the relaxed crystal, in vdW-DF-cx."], "in_general": "The cell is strained slightly along each independent direction, its atoms are relaxed, and the elastic constants are read from the stresses, in the ground state's own method and magnetic order. The moduli are Hill's means for a dense polycrystal at 0 K. They say how a perfect crystal gives at first, and nothing of when it yields or breaks. Our DFT code, VASP or ABINIT gives the forces and stresses, and our own scripts fit the constants to them. Outside our DFT code they also relax the atoms, and they correct VASP's stress for its cutoff."}, "notes": ["VASP strained the relaxed crystal, in vdW-DF-cx."], "caution": "Some of these results are doubtful; see the notes after them.", "values": {"bulk_modulus_in_GPa": null, "shear_modulus_in_GPa": null, "Young's_modulus_in_GPa": null}, "structure": {"cell": {"a": 4.541, "c": 11.607}, "sites": [["Bi", "6c", 0, 0, 0.2367]], "relaxed_in": "vdW-DF-cx", "starting_structure": "a measured one from the Crystallography Open Database"}, "notes_on_the_results": {"notes": ["Stiffness: no reliable result. The energy jumps in a strained cell, as it does where the electrons end in another state, so the stresses give no reliable elastic constants.", "A linear fit to the stresses all the same gives, in GPa, C₁₁ = 82.5, C₁₂ = 25.3, C₁₃ = 28.0, C₃₃ = 45.0, C₄₄ = 19.2, C₁₄ = −12.4 (atoms relaxed under strains of about 1%, x along a and y in the plane of a and b). Hill's mean of those gives a bulk modulus of 39.8 GPa and a shear modulus of 18.9 GPa. These numbers may be far off, and don't count as results."]}, "run_times": {"this_calculation": ["The learned potential PET-OMat, finite-difference Hessian to precondition DFT's relaxation, 4 runs (2 atoms): 7 to 8 s each on 4 vCPUs (AMD EPYC), summing to 30 s.", "VASP, vdW-DF-cx relaxation in a fixed cell for the elastic constants, 4 runs (2 atoms, 18×18×18 k-mesh, 3 steps): 4.8 to 7.8 min each on 16 vCPUs, summing to 23 min.", "Together these used 6.3 vCPU-hours."]}}